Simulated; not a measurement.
{"formula": "La2IrAl3", "space_group": "R-3m", "property": "relaxed structure and formation energy", "method": {"name": "r²SCAN", "program": "dft", "known_error": "On alloys and other crystals with few anions or none in our tests, it missed measured formation enthalpies by 0.05 eV per atom and volumes by 1.5% on average. Its competing phases and elements may have used any of our builds. Put on one zero, their energies agreed within 0.13 meV per atom in nine of ten, but about one magnetic run in fifty ended in another state."}, "notes": ["A learned potential took the relaxation's first steps, and DFT finished it. No distortion of lower symmetry was looked for, except any that an order of spins or orbitals brings, so the crystal may be unstable against one.", "The values with spin–orbit coupling rest on a further run, with no atom moved. All the others leave it out.", "The hull is built from a list of measured and predicted phases of these elements, in the same method. Most of those were relaxed by a learned potential and then loosely by DFT, which in a few left the potential's cell as it was.", "In our tests the cohesive energies of 22 transition metals missed by 0.4 eV per atom on average, and a compound carries its elements' errors in proportion.", "The states at the Fermi level are averaged over about 0.1 eV.", "The formation energy is relative to double hcp La, fcc Ir and fcc Al."], "values": {"formation_energy_eV_per_atom": -0.668, "energy_above_hull_meV_per_atom": 68, "cohesive_energy_eV_per_atom": 4.96, "band_gap_eV": 0.0, "states_at_fermi_level_per_eV_per_atom": 0.37, "unenhanced_sommerfeld_coefficient_mJ_per_K2_per_mol_of_atoms": 0.86, "density_g_per_cm3": 7.36, "volume_Å3_per_atom": 20.71, "magnetic_order": "none", "formation_energy_with_spin_orbit_eV_per_atom": -0.665, "band_gap_with_spin_orbit_eV": 0.0, "states_at_fermi_level_with_spin_orbit_per_eV_per_atom": 0.38, "dimensions_of_bonding": 3, "is_polar": false, "nearest_neighbours_Å": {"Ir–Al": 2.8, "La–Al": 3.26}, "neighbours": {"La": "9 Al (3 at 3.26 and 6 at 3.30 Å), 3 Ir at 3.29 Å and 4 La (3 at 3.42 and 1 at 3.46 Å)", "Ir": "6 Al at 2.80 Å and 6 La at 3.29 Å [icosahedron]", "Al": "2 Ir at 2.80 Å, 4 Al at 2.80 Å and 6 La (2 at 3.26 and 4 at 3.30 Å) [icosahedron]"}, "lowest_mixture_of_other_formulas": [{"formula": "LaIrAl2", "space_group": "Cmcm", "share_of_atoms": 0.667, "formation_energy_eV_per_atom": -0.871, "structure_is_by_analogy": true}, {"formula": "LaAl", "space_group": "Cmcm", "share_of_atoms": 0.333, "formation_energy_eV_per_atom": -0.466, "structure_is_from": "the Materials Project"}], "energy_above_that_mixture_meV_per_atom": 68}, "structure": {"cell": {"a": 5.61, "c": 13.676}, "sites": [["La", "6c", 0, 0, 0.3735], ["Ir", "3a", 0, 0, 0], ["Al", "9d", 0.5, 0, 0.5]], "relaxed_in": "r²SCAN", "before_relaxation": {"source": "a calculated one from the Alexandria database", "space_group": "R-3m", "cell": {"a": 5.629, "c": 13.668}, "sites": [["La", "6c", 0, 0, 0.3735], ["Ir", "3a", 0, 0, 0], ["Al", "9d", 0.5, 0, 0.5]]}}, "notes_on_the_results": {"notes": ["Another structure of this formula, one from Alexandria in space group P6_3/mmc, lies 48 meV per atom below the crystal. That structure has a formation energy of −0.716 eV per atom and 21.2 Å³ per atom, and is listed with 12 atoms in its primitive cell. On its own mesh of k-points, that structure's gap is zero in r²SCAN.", "No lower state came from starting with parallel or opposed spins."]}, "run_times": {"relaxation_and_ground_state": ["The learned potential PET-MAD, first guess at the structure, which DFT may not use (6 atoms): 12 s on 4 vCPUs (AMD EPYC).", "r²SCAN single point, 9 runs: from 6 s (6 atoms, 320 k-points, light settings) to 14 s (12 atoms, 200 k-points, spin-polarised, light settings) on 4 vCPUs (Intel Xeon), summing to 83 s.", "r²SCAN single point, 2 runs (12 atoms, spin-polarised, light settings): 5 s (160 k-points) and 7 s (200 k-points) on 16 vCPUs (AMD EPYC).", "r²SCAN relaxation (6 atoms, 7×7×7 k-mesh, 5 steps): 13 s on 4 vCPUs (Intel Xeon).", "r²SCAN single point with band energies (6 atoms, 7×7×7 k-mesh, bands at 189 k-points): 15 s on 4 vCPUs (Intel Xeon).", "r²SCAN single point with density of states (6 atoms, 175 k-points, 1,400-point k-mesh for the density of states): 8 s on 4 vCPUs (Intel Xeon).", "r²SCAN+SOC single point with density of states (6 atoms, 175 k-points, 1,400-point k-mesh for the density of states): 9 s on 16 vCPUs (AMD EPYC).", "Together these used 14 vCPU-minutes."]}}